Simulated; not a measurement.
{"formula": "CdSb", "space_group": "Pbca", "property": "relaxed structure and ground state", "method": {"name": "rVV10", "program": "VASP 6.6.1", "in_general": "The crystal is relaxed with density functional theory in VASP, a plane-wave PAW code, using rVV10, a nonlocal van der Waals functional, with spin. DFT starts from a learned potential's guess (PET-MAD or PET-OMat) where that lies near the starting structure, and from the starting structure too where the guess goes far. A few collinear magnetic orders are tried wherever a moment survives, and the relaxation keeps the starting symmetry unless such an order lowers it. All this is at 0 K, for perfectly ordered crystals, without zero-point energy, spin–orbit coupling or a Hubbard U. VASP gives the energies, forces and stresses, and our own optimiser moves the atoms and the cell, with the stress corrected for the finite cutoff."}, "structure": {"cell": {"a": 6.674, "b": 8.447, "c": 8.738}, "sites": [["Cd", "8c", 0.0486, 0.1222, 0.1325], ["Sb", "8c", 0.1389, 0.5739, 0.8956]], "relaxed_in": "rVV10", "starting_structure": "a measured one from the Crystallography Open Database", "before_relaxation": {"space_group": "Pbca", "cell": {"a": 6.471, "b": 8.253, "c": 8.526}, "sites": [["Cd", "8c", 0.044, 0.119, 0.128], ["Sb", "8c", 0.136, 0.572, 0.892]]}}, "values": {"volume_Å3_per_atom": 30.79, "density_g_per_cm3": 6.31, "formation_energy_eV_per_atom": -0.033, "band_gap_eV": 0.0, "magnetic_order": "none"}, "measured": ["Measured at an unlisted temperature: a = 6.471 Å, b = 8.253 Å and c = 8.526 Å (Wyckoff, Crystal Structures, volume 1, 1963; COD 9008881). The relaxed volume is 8.2% larger. In the measured cell, the relaxed fractional coordinates put every atom within 0.06 Å of its measured place."], "notes_on_the_results": {"notes": ["Relaxed CdSb: space group Pbca, 16 atoms in the primitive cell, 30.79 Å³ per atom, 6.31 g/cm³", "Neighbours: Cd has 4 Sb at 2.87 to 3.21 Å and 1 Cd at 3.17 Å. Sb has 4 Cd at 2.87 to 3.21 Å and 1 Sb at 2.88 Å.", "Formation energy: −0.033 eV per atom, from hcp Cd (space group P6_3/mmc) and rhombohedral Sb (space group R-3m).", "Magnetism: no moments. No lower state came from starting with parallel spins.", "Band gap (rVV10): none, as the valence and conduction bands overlap, by at least 0.07 eV. The density of states at the Fermi level, averaged over about 0.1 eV, is 0.02 per eV per atom."]}, "run_times": {"this_calculation": ["VASP, rVV10 single point, 4 runs (16 atoms): from 89 s (3×3×3 k-mesh, spin-polarised, light settings) to 3.9 min (96 k-points) on 32 vCPUs (AMD EPYC), summing to 10 min.", "The learned potential PET-OMat, finite-difference Hessian to precondition DFT's relaxation (16 atoms): 15 s on 4 vCPUs (AMD EPYC).", "VASP, rVV10 relaxation (16 atoms, 54 k-points, 5 steps): 10 min on 32 vCPUs (AMD EPYC).", "VASP, rVV10 single point with band energies (16 atoms, 54 k-points, bands at 312 k-points): 30 min on 32 vCPUs (AMD EPYC).", "Together these used 27 vCPU-hours."]}}